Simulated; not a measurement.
{"formula": "CuSe", "space_group": "P6_3mc", "property": "electric field gradients and quadrupole couplings", "method": {"name": "r²SCAN", "program": "dft", "known_error": "In our tests on 74 crystals, 83 quadrupole couplings of various elements lay typically 10% from the measured ones, and within 25% four times in five, though small ones can be far off."}, "notes": ["The gradients are for atoms at rest. Vzz is the tensor's principal value of largest size. A coupling is the size of eQVzz/h, for the isotope's tabulated quadrupole moment Q (Stone, IAEA, INDC(NDS)-0833, 2021)."], "caution": "Some of these results are doubtful; see the notes after them.", "values": {"sites": {"Cu": {"Vzz_1e21_V_per_m2": -2.26, "asymmetry": 0.0, "Vzz_axis": "along c (towards a neighbouring Se)", "isotope": "63Cu", "quadrupole_coupling_size_MHz": 12.0, "highest_NQR_line_MHz": 6.02}, "Se": {"Vzz_1e21_V_per_m2": -7.57, "asymmetry": 0.0}}}, "structure": {"cell": {"a": 3.764, "c": 6.554}, "sites": [["Cu", "2b", "1/3", "2/3", 0], ["Se", "2b", "1/3", "2/3", 0.3589]], "relaxed_in": "r²SCAN", "starting_structure": "a calculated one from the Open Quantum Materials Database"}, "ground_state": {"method": "r²SCAN", "program": "dft", "energy_above_hull_meV_per_atom": 30, "magnetic_order": "none"}, "notes_on_the_results": {"notes": ["By Löwdin's projections, Cu's d orbitals hold 9.63 electrons, and dxy + dx²−y² − (dxz + dyz)/2 − dz² is −0.01, with z along the axis of Vzz. These counts move charge from anions to cations, so they compare only between sites with like neighbours, and to about 0.03 electron. A positive imbalance makes Vzz more positive, but uneven p orbitals, which aren't counted, often outweigh it.", "At Se, a coarser mesh of k-points may change the gradient by up to a quarter, or by 0.04 × 10²¹ V/m² where it is small.", "The remaining notes are on the crystal's structure and ground state.", "The crystal lies 30 meV per atom above another structure of this formula, one from our own calculations in space group P-3m1.", "Another structure of this formula, one from the Materials Project in space group Cmcm, lies 11 meV per atom below the crystal."]}, "run_times": {"this_property": ["r²SCAN single point with electric field gradients (4 atoms, 15,300 k-points): 31 s on 16 vCPUs (Intel Xeon).", "r²SCAN single point with electric field gradients (4 atoms, 6,292 k-points): 55 s on 4 vCPUs (Intel Xeon).", "r²SCAN single point (4 atoms, 3,000 k-points): 43 s on 4 vCPUs (Intel Xeon).", "Together these used 15 vCPU-minutes."]}}